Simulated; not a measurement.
{"formula": "Tm2CoIn8", "space_group": "P4/mmm", "property": "electric field gradients and quadrupole couplings", "method": {"name": "r²SCAN", "program": "our DFT code", "known_error": "In our tests on 74 crystals, none a known magnet or with a U, 83 quadrupole couplings lay typically 10% from the measured ones, but small ones can be far off, and in four salts with nearly degenerate d orbitals Fe's Mössbauer splittings were mostly 1.6 to 3 times too large."}, "notes": ["The gradients are for atoms at rest. Vzz is the tensor's principal value of largest size. A coupling is the size of eQVzz/h, for the isotope's tabulated quadrupole moment Q (Stone, IAEA, INDC(NDS)-0833, 2021). A site's number counts its element's sites in the structure's order.", "Spin–orbit coupling is left out, which can move the gradients at and beside In. In our tests it moved some heavy elements' by next to nothing, and Bi's in Bi₂Se₃ by over half.", "The gradients are those of the magnetic state, whose order, uneven filling of the orbitals or slight distortion can give a site a gradient or an asymmetry that the structure's symmetry forbids. Where it makes a site's atoms differ, the largest is given. An NQR line leaves out the hyperfine field of that order, which would split it.", "In our tests on five metals of lanthanides with 4f in the core, each relaxed in both codes, our DFT code's and VASP's gradients at atoms other than the lanthanide and Pt differed by up to a quarter, and small ones and their asymmetries by more.", "Any hyperfine field from the 4f moments of Tm is left out.", "The remaining notes are on the crystal's structure and ground state.", "Tm is calculated as trivalent, with its 4f electrons held in the core, so their moment and levels are left out. Its PAW file is pslibrary's, regenerated with an added f projector that was set by agreement with VASP."], "caution": "Some of these results are doubtful; see the notes after them.", "values": {"sites": {"Tm": {"Vzz_1e21_V_per_m2": null}, "Co": {"Vzz_1e21_V_per_m2": 0.78, "asymmetry": 0.14, "isotope": "59Co", "quadrupole_coupling_size_MHz": 7.94, "highest_NQR_line_MHz": 1.7}, "In1": {"Vzz_1e21_V_per_m2": 11.8, "asymmetry": 0.11, "Vzz_axis": "at right angles to c", "isotope": "115In", "quadrupole_coupling_size_MHz": 220, "highest_NQR_line_MHz": 36.6}, "In2": {"Vzz_1e21_V_per_m2": 10.9, "asymmetry": 0.01, "Vzz_axis": "along c", "isotope": "115In", "quadrupole_coupling_size_MHz": 203, "highest_NQR_line_MHz": 33.9}, "In3": {"Vzz_1e21_V_per_m2": 18.9, "asymmetry": 0.46, "Vzz_axis": "at right angles to c", "isotope": "115In", "quadrupole_coupling_size_MHz": 352, "highest_NQR_line_MHz": 57.7}}}, "structure": {"cell": {"a": 4.536, "c": 12}, "sites": [["Tm", "2g", 0, 0, 0.3072], ["Co", "1a", 0, 0, 0], ["In", "2e", 0, 0.5, 0.5], ["In", "2h", 0.5, 0.5, 0.3067], ["In", "4i", 0, 0.5, 0.1197]], "relaxed_in": "r²SCAN", "starting_structure": "a calculated one from the Materials Project"}, "ground_state": {"method": "r²SCAN", "program": "our DFT code", "energy_above_hull_meV_per_atom": 0, "magnetic_order_without_4f_moments": "antiferromagnetic", "kind_of_order_is_decided_in_this_method": false}, "notes_on_the_results": {"notes": ["In 10²¹ V/m², Vzz comes out as +0.44 (asymmetry 0.07) at Tm. That isn't given as a value, since the 4f electrons are frozen as a round shell, which leaves out their own gradient.", "By Löwdin's projections, In1's p orbital along the axis of Vzz holds 0.56 electrons, and the two across it 0.73 each on average; In2's p orbital along the axis of Vzz holds 0.59 electrons, and the two across it 0.74 each on average; In3's p orbital along the axis of Vzz holds 0.54 electrons, and the two across it 0.77 each on average. These counts move charge from anions to cations, so they compare only between sites with like neighbours, and to about 0.03 electron. In our tests such counts followed large changes of a gradient, but not always those of about 10%.", "At Co, a coarser mesh of k-points may change the gradient by up to a quarter, or by 0.04 × 10²¹ V/m² where it is small.", "The remaining notes are on the crystal's structure and ground state.", "The magnetic order is undecided, since the lowest states are too close to rank with confidence. Only some starts reach its moments, and DFT often gives such a metal moments that the real one lacks, so this one's may not be real."]}, "run_times": {"this_property": ["Our DFT code, r²SCAN single point with electric field gradients, 2 runs (22 atoms, spin-polarised): 1.9 min (216 k-points) and 1.9 min (400 k-points) on 16 vCPUs (AMD EPYC).", "Our DFT code, r²SCAN single point (22 atoms, 256 k-points, spin-polarised): 95 s on 16 vCPUs (AMD EPYC).", "Together these used 86 vCPU-minutes."]}}